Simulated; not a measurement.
{"formula": "(P3N5H5Cl4)(P2O2NCl4)", "space_group": "P-1", "property": "band gap", "method": {"name": "HSE06, without phonons or spin–orbit coupling, but for the values that name the coupling", "program": "dft", "known_error": "In our tests on crystals of molecules or rare-gas atoms, HSE06's gap was 2 to 4.6 eV narrower than our G₀W₀'s and 3.8 narrower than one measured band gap, though 0.3 above one edge of absorption."}, "notes": ["Coordinates of k are in the reciprocal axes of the conventional cell."], "values": {"band_gap_eV": 5.54, "gap_type": "indirect, but nearly direct", "valence_top_at": "zone-boundary point k = (0, 0.5, −0.5)", "conduction_bottom_at": "zone-boundary point k = (0.5, −0.5, 0)", "least_direct_gap_eV": 5.56, "least_direct_gap_at": "zone-boundary point k = (−0.5, 0.5, 0.5)", "band_gap_with_spin_orbit_eV": 5.54}, "structure": {"cell": {"a": 7.979, "b": 10.725, "c": 11.288, "alpha": 99.58, "beta": 100.41, "gamma": 100.71}, "sites": [["P", "2i", 0.0513, 0.238, 0.3406], ["P", "2i", 0.0608, 0.7856, 0.9177], ["P", "2i", 0.2323, 0.6426, 0.774], ["P", "2i", 0.3181, 0.6828, 0.3654], ["P", "2i", 0.3811, 0.1583, 0.6908], ["O", "2i", 0.189, 0.1416, 0.6612], ["O", "2i", 0.2761, 0.6195, 0.4671], ["N", "2i", 0.0313, 0.1141, 0.4031], ["N", "2i", 0.0575, 0.1937, 0.2003], ["N", "2i", 0.117, 0.6841, 0.6583], ["N", "2i", 0.1844, 0.6863, 0.8999], ["N", "2i", 0.2144, 0.3403, 0.4328], ["N", "2i", 0.4833, 0.2509, 0.6193], ["H", "2i", 0.0465, 0.9735, 0.6417], ["H", "2i", 0.0677, 0.1272, 0.4964], ["H", "2i", 0.1561, 0.663, 0.5757], ["H", "2i", 0.2334, 0.4377, 0.4379], ["H", "2i", 0.3133, 0.3087, 0.4805], ["Cl", "2i", 0.0875, 0.2719, 0.9683], ["Cl", "2i", 0.167, 0.8103, 0.3375], ["Cl", "2i", 0.2104, 0.9559, 0.0174], ["Cl", "2i", 0.2089, 0.4513, 0.7358], ["Cl", "2i", 0.2361, 0.547, 0.2062], ["Cl", "2i", 0.473, 0.219, 0.8743], ["Cl", "2i", 0.4415, 0.9817, 0.6597], ["Cl", "2i", 0.4857, 0.7083, 0.7792]], "relaxed_in": "r²SCAN+rVV10", "starting_structure": "a calculated one from the Materials Project"}, "ground_state": {"method": "r²SCAN+rVV10", "program": "dft", "energy_above_hull_meV_per_atom": 48, "band_gap_eV": 4.47, "magnetic_order": "none"}, "notes_on_the_results": {"notes": ["Spin–orbit coupling doesn't change the gap in r²SCAN on this structure, and so is taken not to change HSE06's."]}, "run_times": {"this_property": ["HSE06 single point with band energies (52 atoms, 6 k-points, bands at 6 k-points): 48 s on 32 vCPUs (Intel Xeon).", "r²SCAN single point, 2 runs (52 atoms): 11 s (12 k-points) and 27 s (45 k-points) on 16 vCPUs (AMD EPYC).", "r²SCAN single point with band energies, 3 runs (52 atoms, 12 k-points): from 21 s (bands at 15 k-points) to 54 s (bands at 75 k-points) on 16 vCPUs, summing to 1.8 min.", "r²SCAN+SOC single point with band energies (52 atoms, 12 k-points, with a search for the band edges over many further k-points): 45 s on 16 vCPUs (AMD EPYC).", "Together these used 76 vCPU-minutes.", "Of these, the runs added for a study of the band edges with spin–orbit coupling (methods run: r²SCAN, r²SCAN+SOC) used 51 vCPU-minutes.", "A calculation may also rest on runs that weren't added for it."]}}